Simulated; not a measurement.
{"formula": "Ba2Mn2O5", "space_group": "Pbam", "property": "band gap", "method": {"name": "HSE06, without phonons or spin–orbit coupling", "program": "dft", "known_error": "In our tests on 44 magnetic insulators of 3d metals, HSE06 missed the measured gap, mostly an edge of absorption, by 0.7 eV on average, and was usually too wide."}, "notes": ["Whether the gap is direct is judged in the zone of the magnetic cell, which is twice as large as the crystal's primitive cell and folds its bands.", "Excitations within a partly filled d shell can absorb light far below this gap.", "The remaining notes are on the crystal's structure and ground state.", "r²SCAN+U can choose the wrong magnetic order, or give one to a crystal that really has none."], "caution": "The crystal's structure or ground state is in some doubt; see the notes after the results.", "structure": {"cell": {"a": 5.757, "b": 11.357, "c": 3.884}, "sites": [["Ba", "4g", 0.2431, 0.1316, 0], ["Mn", "4h", 0.2288, 0.872, 0.5], ["O", "2b", 0, 0, 0.5], ["O", "4g", 0.2373, 0.3887, 0], ["O", "4h", 0.0193, 0.2642, 0.5]], "relaxed_in": "r²SCAN+U (U = 1.7 eV on Mn)", "starting_structure": "a guess, made by putting other elements into another crystal's structure, and relaxing or resizing it with learned potentials"}, "values": {"band_gap_eV": 2.95, "gap_type": "indirect, but nearly direct", "least_direct_gap_eV": 2.97, "sizes_of_the_largest_moments_within_atomic_spheres_μB": {"Mn": 3.23}}, "ground_state": {"method": "r²SCAN+U", "program": "dft", "energy_above_hull_meV_per_atom": 22, "band_gap_eV": 1.8, "magnetic_order": "antiferromagnetic"}, "notes_on_the_results": {"notes": ["The remaining notes are on the crystal's structure and ground state.", "The crystal lies 22 meV per atom above another structure of this formula, one from our own calculations in space group Ama2.", "In rougher runs, whose k-points may differ, another magnetic order has nearly the lowest one's energy, and a gap in r²SCAN+U that is about 1.0 eV narrower."]}, "run_times": {"this_property": ["HSE06 single point with band energies (36 atoms, 18 k-points, bands at 8 k-points, spin-polarised): 68 s on 32 vCPUs (AMD EPYC)."]}}